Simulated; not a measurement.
{"formula": "CoRe2O8", "space_group": "P-3m1", "property": "relaxed structure and formation energy", "method": {"name": "r²SCAN+U+rVV10 (U = 2.3 eV on Co)", "program": "our DFT code", "known_error": "On oxides and halides with a U in our tests, it missed measured formation enthalpies by 0.03 eV per atom and volumes by 2% on average. Its competing phases and elements may have used any of our builds. Put on one zero, their energies agreed within 0.13 meV per atom in nine of ten, but about one magnetic run in fifty ended in another state."}, "notes": ["The values with spin–orbit coupling rest on a further run, with no atom moved and the spins started along c. All the others leave it out. In our tests on six compounds, our DFT code and VASP differed by 0.01 eV per atom on average in the coupling's effect on the formation energy.", "The hull is built from a list of measured and predicted phases of these elements, in the same method. Most of those were relaxed by a learned potential and then loosely by DFT, which in a few left the potential's cell as it was.", "The energies of the metals with a U, and of O₂, F₂ and Cl₂, each have a shift that is fitted to measured formation enthalpies.", "A label such as O1 counts that element's sites, in the structure's order.", "The formation energy is relative to Co's fitted energy, hcp Re and O₂'s fitted energy.", "In our tests on oxides, the gap in r²SCAN with a U missed measured ones by 0.5 eV on average, and was about as often too wide as too narrow.", "r²SCAN+U+rVV10 can choose the wrong magnetic order, or give one to a crystal that really has none."], "caution": "Some of these results are doubtful; see the notes after them.", "values": {"formation_energy_eV_per_atom": -1.713, "energy_above_hull_meV_per_atom": 0, "band_gap_eV": 3.0, "gap_is_direct": false, "least_direct_gap_eV": 3.06, "density_g_per_cm3": 5.5, "volume_Å3_per_atom": 15.36, "magnetic_order": "ferromagnetic", "kind_of_order_is_decided_in_this_method": false, "net_moment_μB_per_formula_unit": 3.0, "formation_energy_with_spin_orbit_eV_per_atom": -1.701, "band_gap_with_spin_orbit_eV": 3.0, "dimensions_of_bonding": 2, "is_polar": false, "nearest_neighbours_Å": {"Re–O": 1.71, "Co–O": 2.04}, "neighbours": {"Co": "6 O at 2.04 Å [CoO₆ octahedron]", "Re": "4 O (1 at 1.71 and 3 at 1.73 Å) [ReO₄ tetrahedron]", "O1": "1 Re at 1.71 Å", "O2": "1 Re at 1.73 Å and 1 Co at 2.04 Å (Re–O–Co 165°)"}, "shortest_distances_of_other_pairs_Å": {"Co–Re": 3.74}, "lowest_mixture_of_other_formulas": [{"formula": "Re2O7", "space_group": "P2_12_12_1", "share_of_atoms": 0.545, "formation_energy_eV_per_atom": -1.688, "structure_is_from": "the Materials Project"}, {"formula": "ReO3", "space_group": "Im-3", "share_of_atoms": 0.242, "formation_energy_eV_per_atom": -1.816, "structure_is_from": "the Materials Project"}, {"formula": "Co3O4", "space_group": "Fd-3m", "share_of_atoms": 0.212, "formation_energy_eV_per_atom": -1.294, "structure_is_from": "the Materials Project"}], "energy_above_that_mixture_meV_per_atom": -78}, "measured": ["Measured on Co(ReO4)2 (phase not stated): density 5.33 g/cm³.", "Measured: saturation moment per atom 0.1818 μB (powder, 2 K, VSM M-H curve to 9 T)."], "structure": {"cell": {"a": 5.749, "c": 5.901}, "sites": [["Co", "1a", 0, 0, 0], ["Re", "2d", "1/3", "2/3", 0.291], ["O", "2d", "1/3", "2/3", 0.581], ["O", "6i", 0.1692, 0.8308, 0.195]], "relaxed_in": "r²SCAN+U+rVV10 (U = 2.3 eV on Co)", "before_relaxation": {"source": "a calculated one from the Materials Project", "space_group": "P-3m1", "cell": {"a": 5.702, "c": 6.268}, "sites": [["Co", "1a", 0, 0, 0], ["Re", "2d", "1/3", "2/3", 0.2786], ["O", "2d", "1/3", "2/3", 0.554], ["O", "6i", 0.1669, 0.8331, 0.1853]]}}, "notes_on_the_results": {"notes": ["DFT reaches this structure both by itself and after a learned potential has taken the relaxation's first steps. Its relaxation looked for no distortion of lower symmetry, except any that an order of spins or orbitals brings. A separate calculation of its harmonic phonons, in the same method, gave an imaginary mode. That may mean that the crystal would distort at 0 K, but in a metal or a magnet it can also be only an error of that calculation. These values are for the structure as given.", "Through its 6 O, Co shares corners with 6 Re. Through its 4 O, Re shares corners with 3 Co.", "The strongest bonds, judged by their lengths, form layers, and the shortest contact between those is O–O at 3.16 Å.", "No other structure of this formula was found to lie lower.", "The magnetic order is undecided, since the lowest states are too close to rank with confidence.", "The gap depends on the order: in r²SCAN+U+rVV10 and on the same k-points, another state, with opposed spins and no net moment, has a gap that is 0.07 eV wider.", "Occupations of the d shells' natural orbitals, out of 1 for each spin, with U = 2.3 eV on Co: Co, majority 0.99 × 3, 0.98 × 2 and minority 0.98 × 2, 0.10 × 2, 0.04.", "The electrons with a U may settle in several states, and this is the lowest that a search found in this cell.", "The band gap is indirect, from L to H. Both edges of the gap belong to the minority spin. The least direct gap within one spin lies at L."]}, "run_times": {"relaxation_and_ground_state": ["Our DFT code, r²SCAN+U+rVV10 single point, 4 runs (11 atoms, 4×4×4 k-mesh): from 7 s (light settings) to 21 s (spin-polarised) on 4 vCPUs (AMD EPYC), summing to 63 s.", "Our DFT code, r²SCAN+U+rVV10 search for the lowest filling of the orbitals, 3 runs (11 atoms, 18 k-points, spin-polarised, light settings): 9 s to 2.7 min each on 4 vCPUs (AMD EPYC), summing to 5.1 min.", "Our DFT code, r²SCAN+U+rVV10 single point, 6 runs (spin-polarised): from 5 s (11 atoms, 4×4×4 k-mesh, light settings) to 15 s (22 atoms, 32 k-points, light settings) on 4 vCPUs (AMD EPYC), summing to 56 s.", "Our DFT code, r²SCAN+U+rVV10 single point, 3 runs (spin-polarised, light settings): from 9 s (22 atoms, 32 k-points) to 15 s (44 atoms, 16 k-points) on 16 vCPUs (AMD EPYC), summing to 33 s.", "Our DFT code, r²SCAN+U+rVV10 relaxation, 6 runs (spin-polarised): from 4 s (11 atoms, 4×4×4 k-mesh, 2 steps) to 22 s (11 atoms, 336 k-points, 2 steps) on 16 vCPUs (AMD EPYC), summing to 73 s.", "Our DFT code, r²SCAN+U+rVV10 single point with band energies, 2 runs (11 atoms, 384 k-points, spin-polarised): 9 s (bands at 68 k-points) and 13 s (bands at 76 k-points) on 16 vCPUs (AMD EPYC).", "Our DFT code, r²SCAN+U+rVV10 single point with band energies (11 atoms, 48 k-points, bands at 14 k-points, spin-polarised): 15 s on 4 vCPUs (AMD EPYC).", "Our DFT code, r²SCAN+U+rVV10+SOC single point with band energies (11 atoms, 48 k-points, bands at 14 k-points): 34 s on 16 vCPUs (AMD EPYC).", "Together these used 73 vCPU-minutes."]}}